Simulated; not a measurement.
{"defect": "C in place of O", "place": "1.1 Å from the electrode's outer plane at interface 1", "stack": "amorphous SiO₂ between Ru(0001) electrodes with 1.1 more O per nm²", "series": ["C in place of O, in a stack of amorphous SiO₂ between Ru(0001) electrodes with 1.1 more O per nm², by its depth", "Impurities in place of O at interface 1, in a stack of amorphous SiO₂ between Ru(0001) electrodes with 1.1 more O per nm², by the element", "C in place of O at the interface, for amorphous SiO₂ between electrodes, by the electrode"], "model": "The clean cell has 185 atoms and an area of 95 Å², with sides of 9.8 and 9.8 Å. It repeats the electrode and the oxide with no vacuum, so it's a shorted capacitor with two interfaces, whose outer planes of metal are 21.1 Å apart. The electrode is 5 atomic planes of hcp Ru(0001). It has r²SCAN's lattice. The oxide has 1 O atom beyond its formula for each interface. The learned potential PET-MAD melted the oxide and cooled it over 19 ps to its bulk's density, with springs that kept the electrode whole, the silica fully bonded and the layers from mixing. r²SCAN took the lowest of 2 such stacks, tried 14 local disturbances on it (none of the last round lowered it by over 0.06 eV), and relaxed its atoms and period. A later switch of two bonds lowered it by 0.7 eV, and is included. It is one model, and a real interface has many structures. A barrier comes from a straight line through the oxide's inner potentials, extended towards the metal, though in a glass they can bend. ", "method": "Plane-wave PAW DFT, with waves that fade out about a cutoff of 510 eV and end at 561, a shifted 2×2×1 k-mesh and 0.2 eV of Gaussian smearing, extrapolated to none. The meta-GGA r²SCAN relaxed all the atoms. The screened hybrid HSE06, the meta-GGA LAK and the GGA PBEsol are single points on its structures. Each functional's last run had a search for lower electronic states, and a free spin unless a note says otherwise. A hybrid gives the oxide the widest gap of these, and is the least suited to the metal. The learned potential PET-MAD relaxed 29 starts at this site. r²SCAN relaxed 3 of the resulting forms. Before r²SCAN's lowest form was chosen, another learned potential relaxed 64 distortions of the best so far, and r²SCAN relaxed 1 of the new forms that it gave. The lattice is the clean stack's. Every formation energy includes r²SCAN's step to a 4×4×1 mesh, which is −0.16 eV. The oxide's band edges are its bulk's in the same functional, lined up by the potential at its inner atoms. A glass's lie in the tails of its bands. The cell is neutral, so any charge on the defect comes from the electrodes, whose Fermi level sets it. Every value is for this cell's 10.5 × 10¹³ defects per cm², with no correction to a lone defect. Inside the oxide that density favours smaller charges, lowers a positive defect's levels and raises a negative one's. No value has vibrations or temperature.", "known_errors": "Against 10 measured barriers for electrons, in stacks with stoichiometric interfaces, HSE06 was 1.34 eV off on average (42% of their size), mostly too low. That failed our check, as it did no better between like cases than predicting no change. Against 8 measured barriers for electrons, in stacks with oxidised interfaces, HSE06 was 0.80 eV off on average (25% of their size), mostly too low. That failed our check, as it did no better between like cases than predicting no change. A defect's shift of the barrier had the measured sign in 9 of 9 cases in HSE06, as a median over sites, though 7 of those medians were under 0.1 eV. No formation energy or size of a shift was checked. Where this model's barriers differ from a real gate's, a defect inside the oxide can take another charge there, and its energy differs by about its charge times that. In r²SCAN, doubling the cell's area (at one k-point) lowered the formation energies of charged defects inside the oxide by 0.07 to 0.21 eV in HfO₂ (four cases, averaging 3.5% of their mean size) and by 0.4 to 0.5 eV in SiO₂ (three, 23%). It moved two in amorphous Al₂O₃ by −0.1 and +0.7 eV, the second of which had rebuilt the small cell's glass, and two at an interface by up to 0.06 eV. A harder search, from other random starts, agreed within 0.02 eV in 22 of 23 sampled cases, and lowered one O vacancy in a glass by 1.4 eV (23%). Both used only PET-MAD. Further starts from another learned potential lowered 5 of 50 cases by over 0.1 eV, by a median of 0.4 eV (19%) and up to 4.8, and the method says whether this case had those. No search annealed, so a lower form can still be missed, above all in a glass.", "notes": ["With a free spin HSE06 makes a false magnet of this electrode (0.32 μB on its average atom), so its values here have no spin."], "conventions": "A formation energy exchanges atoms with graphite and O₂ molecules. A solid element has its r²SCAN structure and no spin. Edges and peaks count from the Fermi level, and the near atoms' places from the defect, with z rising through the oxide from interface 1 to 2. The barrier runs from the Fermi level to the oxide's conduction edge. The bands' shift fades towards a far electrode because the two are shorted. The barrier's shift follows that of the bands back to the nearer interface, and a positive one raises the electrode's effective work function. A peak is one in the density of Kohn–Sham states on the oxide's atoms near the defect, between −5 and +2.8 eV, and isn't a charge transition level. An orbital of both spins that lay wholly on those atoms would count as two states.", "the_site_in_the_clean_stack_in_r²SCAN": [{"atom": "O181", "bonds_angstrom": ["Si 1.61", "Ru 1.99"], "bader_charge": -1.39}], "electron_barrier_of_the_clean_interface_eV": {"HSE06": 3.34, "LAK": 2.76, "r²SCAN": 3.07, "PBEsol": 2.79}, "agreement_of_the_functionals": {"formation_energy": "the same sign in all, with a spread of 0.37 eV, or 11% of its mean size", "shift_of_the_barrier": "the same sign in all, with a spread of 0.03 eV, or 25% of its mean size"}, "relaxed_structure": {"r²SCAN": {"bonds_angstrom": {"C186": {"Si127": 1.84, "Ru71": 1.94, "Ru74": 2.01, "Ru70": 2.07}}, "new_bonds_between_host_atoms_angstrom": {"Ru73–O165": 2.15}, "broken_bonds_angstrom": {"Ru74–O165": 3.31}, "largest_move_of_a_host_atom_angstrom": {"within 5 Å": 1.14, "beyond": 0.31}, "near_atoms_angstrom": {"C186": [0.0, 0.0, 0.0], "Si127": [0.23, 1.08, 1.48], "Ru71": [0.42, -1.56, -1.06], "Ru74": [-1.6, 0.53, -1.09], "Ru70": [1.21, 1.27, -1.09], "O165": [0.34, 2.53, 0.71], "O184": [-1.01, 0.88, 2.51], "O139": [1.66, 0.78, 2.23], "Ru57": [0.01, 0.1, -3.23], "Ru75": [-2.29, -2.12, -1.13], "Ru67": [3.06, -0.79, -1.13], "Ru73": [-0.73, 3.13, -1.05], "Ru58": [-0.74, -2.49, -3.17], "Ru54": [1.88, -1.84, -3.18], "Ru46": [-2.61, -0.56, -3.18], "Ru72": [-0.38, -3.98, -1.13], "Ru53": [2.64, 0.74, -3.17]}}}, "other_minima_without_the_electronic_search": {"r²SCAN": [{"eV_higher": 0.67, "bonded_to": "three Ru and one O"}]}, "electrons": {"HSE06": {"oxide_edges_nearest_the_defect_in_the_clean_stack_eV": {"valence": -4.13, "conduction": 3.34}, "those_edges_as_the_layer_of_defects_shifts_them_eV": {"valence": -4.22, "conduction": 3.25}, "peaks_that_it_adds_in_that_gap": [{"eV": -4.01, "state": "filled", "states_on_the_near_atoms": 0.5, "mostly_on": ["C186", "O165"]}], "bader_electrons_gained_by_the_electrode": -0.01, "bader_charges": {"C186": -1.29, "Si127": 3.23, "Ru71": 0.17, "Ru74": 0.14, "Ru70": 0.23}, "their_changes_from_the_clean_stack": {"Si127": -0.09, "Ru71": -0.11, "Ru74": 0.0, "Ru70": 0.06}, "shift_of_the_oxide's_bands_eV_by_distance_from_that_interface": {"6 Å": -0.1, "8 Å": -0.08, "11 Å": -0.06, "14 Å": -0.03, "17 Å": -0.02}}, "LAK": {"oxide_edges_nearest_the_defect_in_the_clean_stack_eV": {"valence": -3.46, "conduction": 2.76}, "those_edges_as_the_layer_of_defects_shifts_them_eV": {"valence": -3.56, "conduction": 2.66}, "peaks_that_it_adds_in_that_gap": [{"eV": 2.59, "state": "empty", "states_on_the_near_atoms": 0.4, "mostly_on": ["C186", "Si127"]}], "bader_electrons_gained_by_the_electrode": -0.09, "bader_charges": {"C186": -1.41, "Si127": 3.29, "Ru71": 0.21, "Ru74": 0.16, "Ru70": 0.25}, "their_changes_from_the_clean_stack": {"Si127": -0.07, "Ru71": -0.09, "Ru74": 0.03, "Ru70": 0.08}, "spin_on_the_near_atoms_muB": 0.0, "shift_of_the_oxide's_bands_eV_by_distance_from_that_interface": {"6 Å": -0.11, "8 Å": -0.08, "11 Å": -0.06, "14 Å": -0.03, "17 Å": -0.02}}, "r²SCAN": {"oxide_edges_nearest_the_defect_in_the_clean_stack_eV": {"valence": -3.29, "conduction": 3.07}, "those_edges_as_the_layer_of_defects_shifts_them_eV": {"valence": -3.38, "conduction": 2.98}, "peaks_that_it_adds_in_that_gap": [{"eV": 2.57, "state": "empty", "states_on_the_near_atoms": 0.4, "mostly_on": ["C186", "Si127"]}], "bader_electrons_gained_by_the_electrode": -0.04, "bader_charges": {"C186": -1.32, "Si127": 3.25, "Ru71": 0.19, "Ru74": 0.15, "Ru70": 0.24}, "their_changes_from_the_clean_stack": {"Si127": -0.08, "Ru71": -0.09, "Ru74": 0.01, "Ru70": 0.07}, "spin_on_the_near_atoms_muB": 0.0, "shift_of_the_oxide's_bands_eV_by_distance_from_that_interface": {"6 Å": -0.1, "8 Å": -0.07, "11 Å": -0.05, "14 Å": -0.02, "17 Å": -0.01}}, "PBEsol": {"oxide_edges_nearest_the_defect_in_the_clean_stack_eV": {"valence": -2.84, "conduction": 2.79}, "those_edges_as_the_layer_of_defects_shifts_them_eV": {"valence": -2.91, "conduction": 2.72}, "peaks_that_it_adds_in_that_gap": "none found", "bader_electrons_gained_by_the_electrode": -0.02, "bader_charges": {"C186": -1.24, "Si127": 3.14, "Ru71": 0.17, "Ru74": 0.14, "Ru70": 0.23}, "their_changes_from_the_clean_stack": {"Si127": -0.1, "Ru71": -0.1, "Ru74": 0.0, "Ru70": 0.06}, "spin_on_the_near_atoms_muB": 0.0, "shift_of_the_oxide's_bands_eV_by_distance_from_that_interface": {"6 Å": -0.08, "8 Å": -0.06, "11 Å": -0.04, "14 Å": -0.02, "17 Å": 0.0}}}, "run_times": ["search of the defect's forms with the learned potential PET-MAD (185 atoms): 227 s on 16 vCPUs (Intel Xeon).", "relaxation with r²SCAN, 6 runs (185 atoms): 163 to 296 s each on 16 vCPUs (AMD EPYC, Intel Xeon).", "single point with r²SCAN, 4 runs (185 atoms): 195 to 719 s each on 16 vCPUs (AMD EPYC, Intel Xeon).", "relaxations with a learned potential, and not DFT (185 atoms): 9 s on one shared H100.", "single point with HSE06, 2 runs (185 atoms): 55 to 1,002 s each on one H200.", "single point with HSE06 (185 atoms): 47 s on one H100.", "single point with LAK, 2 runs (185 atoms): 747 to 1,798 s each on 16 vCPUs (AMD EPYC, Intel Xeon).", "single point with PBEsol, 2 runs (185 atoms): 274 to 597 s each on 16 vCPUs (AMD EPYC, Intel Xeon)."]}